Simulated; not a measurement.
{"formula": "VO2", "space_group": "Pnma", "property": "electric field gradients and quadrupole couplings", "method": {"name": "r²SCAN+U (U = 1 eV on V)", "program": "dft", "known_error": "In our tests on 74 crystals, none a known magnet or with a U, 83 quadrupole couplings lay typically 10% from the measured ones, but small ones can be far off, and in four salts with nearly degenerate d orbitals Fe's Mössbauer splittings were mostly 1.6 to 3 times too large."}, "notes": ["The gradients are for atoms at rest. Vzz is the tensor's principal value of largest size. A coupling is the size of eQVzz/h, for the isotope's tabulated quadrupole moment Q (Stone, IAEA, INDC(NDS)-0833, 2021). A site's number counts its element's sites in the structure's order.", "The gradients are those of the magnetic state, whose order, uneven filling of the orbitals or slight distortion can give a site a gradient or an asymmetry that the structure's symmetry forbids. Where it makes a site's atoms differ, the largest is given. An NQR line leaves out the hyperfine field of that order, which would split it.", "The remaining notes are on the crystal's structure and ground state.", "A real form can lie above another if it is made at high pressure or temperature. DFT can also misrank two forms, as r²SCAN puts rutile above anatase, and hcp Co above bcc.", "r²SCAN+U can choose the wrong magnetic order, or give one to a crystal that really has none.", "A U can give moments to a compound with one d electron that really has none, as it does the metal SrVO₃, and VO₂, whose ions really pair."], "caution": "The crystal's structure or ground state is in some doubt; see the notes after the results.", "values": {"sites": {"V": {"Vzz_1e21_V_per_m2": 3.27, "asymmetry": 0.16, "Vzz_axis": "towards a neighbouring O", "isotope": "51V", "quadrupole_coupling_size_MHz": 4.11, "highest_NQR_line_MHz": 0.878}, "O1": {"Vzz_1e21_V_per_m2": -2.69, "asymmetry": 0.18, "isotope": "17O", "quadrupole_coupling_size_MHz": 1.67, "highest_NQR_line_MHz": 0.497}, "O2": {"Vzz_1e21_V_per_m2": 1.18, "asymmetry": 0.8, "isotope": "17O", "quadrupole_coupling_size_MHz": 0.733, "highest_NQR_line_MHz": 0.2}}}, "structure": {"cell": {"a": 9.178, "b": 3.014, "c": 4.659}, "sites": [["V", "4c", 0.1357, 0.25, 0.0287], ["O", "4c", 0.2747, 0.25, 0.714], ["O", "4c", 0.4623, 0.25, 0.3032]], "relaxed_in": "r²SCAN+U (U = 1 eV on V)", "starting_structure": "a calculated one from the Alexandria database"}, "ground_state": {"method": "r²SCAN+U", "program": "dft", "energy_above_hull_meV_per_atom": 55, "magnetic_order": "ferromagnetic"}, "notes_on_the_results": {"notes": ["By Löwdin's projections, V's d orbitals hold 3.15 electrons, and dxy + dx²−y² − (dxz + dyz)/2 − dz² is +0.47, with z along the axis of Vzz. These counts move charge from anions to cations, so they compare only between sites with like neighbours, and to about 0.03 electron. A positive imbalance makes Vzz more positive, but uneven p orbitals, which aren't counted, often outweigh it.", "The remaining notes are on the crystal's structure and ground state.", "The crystal lies 55 meV per atom above another structure of this formula, one from our own calculations in space group P2_1/c.", "Another structure of this formula, a measured one (COD 3000344) in space group P2_1/c, lies 46 meV per atom below the crystal.", "The electrons with a U may settle in several states, and this is the lowest that a search found in this cell."]}, "run_times": {"this_property": ["r²SCAN+U single point with electric field gradients (12 atoms, 288 k-points, spin-polarised): 50 s on 4 vCPUs (AMD EPYC).", "r²SCAN+U single point (12 atoms, 288 k-points, spin-polarised): 69 s on 4 vCPUs (AMD EPYC).", "Together these used 7.9 vCPU-minutes."]}}